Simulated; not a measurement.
{"formula": "MgTiO3", "space_group": "R-3", "property": "the formation energy and the cohesive energy", "method": {"name": "the RPA on formation and cohesion, starting from the crystal as relaxed in r²SCAN", "program": "VASP 6.6.1", "as_run": ["VASP calculated the energy by the RPA, with exact exchange, on r²SCAN's orbitals, for the structure that r²SCAN relaxed, and moved no atom."], "by_quantity": ["formation energy: RPA; from hcp Ti", "cohesive energy: RPA"], "in_general": "Exact exchange plus correlation in the random-phase approximation (RPA), on r²SCAN's orbitals, for the relaxed crystal, its elements and most free atoms, without vibrations. It takes metals and magnets. In our tests it missed 41 measured formation enthalpies by 0.05 eV per atom on average, and r²SCAN by 0.07. Twelve light insulators' cohesive energies were 0.1 to 0.4 eV per atom below the measurements in Goldzak et al. (2022). VASP gives the exchange and correlation energies. In a second check, our DFT code repeats them for the crystal and most elements, but no free atom. Our own scripts combine and extrapolate runs with several cutoffs, k-meshes, boxes and frozen cores.", "caveats": ["In our tests the RPA bound most nonmagnetic oxides and fluorides too weakly, usually by under 0.1 eV per atom, and at worst by about 0.2.", "The error is judged from the changes with the k-mesh and from tests against a second program. The cohesive energy's error also has an allowance for the free atoms, which is largest, and partly a guess, for an open d shell. Both errors leave out the RPA's own error.", "The RPA's orbitals, r²SCAN's and not PBEsol's, were chosen here partly because they matched measured energies and volumes slightly better, in tests that may have included this crystal."]}, "notes": ["VASP calculated the energy by the RPA, with exact exchange, on r²SCAN's orbitals, for the structure that r²SCAN relaxed, and moved no atom.", "The error is judged from the changes with the k-mesh and from tests against a second program. The cohesive energy's error also has an allowance for the free atoms, which is largest, and partly a guess, for an open d shell. Both errors leave out the RPA's own error. Between two forms of one formula the elements cancel, which usually leaves an error of 0.01 to 0.025 eV per atom. The calculations went as far as 27 k-points for MgTiO₃."], "structure": {"cell": {"a": 5.054, "c": 13.879}, "sites": [["Mg", "6c", 0, 0, 0.1454], ["Ti", "6c", 0, 0, 0.356], ["O", "18f", 0.0177, 0.3717, 0.92]], "relaxed_in": "r²SCAN", "starting_structure": "a measured one from the Crystallography Open Database"}, "values": {"formation_energy_by_the_RPA_in_eV_per_atom": "-3.19 (from hcp Ti)", "cohesive_energy_by_the_RPA_in_eV_per_atom": 5.86}, "notes_on_the_results": {"notes": ["Formation energy by the RPA: −3.19 ± 0.03 eV per atom, from hcp Mg (space group P6_3/mmc), hcp Ti (space group P6_3/mmc) and O₂ molecules, whose energies were found beforehand. Solid Mg and Ti are as r²SCAN+rVV10 relaxed them.", "r²SCAN itself gives a formation energy of −3.241 eV per atom, from ω-Ti (space group P6/mmm, lower in r²SCAN than its usual form). In our tests the RPA bound most nonmagnetic oxides and fluorides too weakly, usually by under 0.1 eV per atom, and at worst by about 0.2.", "Cohesive energy by the RPA: 5.86 ± 0.13 eV per atom, from free atoms, without zero-point motion. For comparison, it gives 1.37 for hcp Mg, 4.6 ± 0.6 for hcp Ti and 2.46 for O₂ molecules, in eV per atom.", "r²SCAN itself gives a cohesive energy of 6.22 eV per atom. On the same structure as the RPA, exact exchange alone gives 3.4 eV per atom."], "on_the_method": {"uncertainty_of_the_calculation": {"formation energy": "0.03 eV per atom", "cohesive energy": "0.13 eV per atom"}}}, "run_times": {"this_calculation": ["Choice of k-meshes: 1 s on 4 vCPUs (AMD EPYC).", "VASP, r²SCAN ground state, 4 runs (10 atoms): from 25 s (2×2×2 k-mesh) to 92 s (6×6×6 k-mesh) on 16 vCPUs, summing to 3.5 min.", "VASP, RPA@r²SCAN total energy with its ground state (10 atoms, 2×2×2 k-mesh, 540 eV cutoff, all bands, 360 eV response cutoff): 14 min on 32 vCPUs (AMD EPYC).", "VASP, RPA@r²SCAN total energy at reduced cutoffs with its ground state, 3 runs (10 atoms, 400 eV cutoff, bands to 220 eV, 150 eV response cutoff): from 84 s (2×2×2 k-mesh) to 4.9 min (3×3×3 k-mesh) on 16 vCPUs (AMD EPYC), summing to 9.9 min.", "Together these used 11 vCPU-hours."]}}